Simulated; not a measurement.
{"formula": "BaCu2Te2", "space_group": "Pnma", "property": "electronic permittivity and Born charges", "method": {"name": "HSE06 perturbation theory, with the ions held, on the structure from r²SCAN+rVV10", "program": "dft", "known_error": "In our tests of HSE06 on 19 crystals without moments, the electronic permittivity was typically 2% from the measured one, and at worst 35% too low."}, "notes": ["Those differ slightly, which adds to the error of any difference between the runs, and can by itself fail a check.", "The structure's stability wasn't tested in HSE06.", "The values leave out spin–orbit coupling.", "The remaining notes are on the crystal's structure and ground state.", "r²SCAN+rVV10 puts Cu's and Ag's filled d levels too high, so such a compound's gap is typically 0.6 to 1.1 eV too narrow, and can close.", "With spin–orbit coupling a gap in r²SCAN+rVV10 is usually too narrow, so it needn't be nearer the real one than the gap without."], "caution": "Some of these results are doubtful; see the notes after them.", "structure": {"cell": {"a": 10.025, "b": 4.42, "c": 11.434}, "sites": [["Ba", "4c", 0.242, 0.25, 0.1772], ["Cu", "4c", 0.0542, 0.25, 0.887], ["Cu", "4c", 0.0749, 0.25, 0.4558], ["Te", "4c", 0.3401, 0.25, 0.4613], ["Te", "4c", 0.4765, 0.25, 0.8307]], "relaxed_in": "r²SCAN+rVV10", "starting_structure": "a calculated one from the Materials Project"}, "values": {"electronic_permittivity": null, "refractive_index": null, "principal_refractive_indices": null, "birefringence": null, "reflectance_below_the_gap": null, "electronic_polarisability_Å3_per_formula_unit": null, "electronic_permittivity_tensor": null, "born_charges_e": null}, "ground_state": {"method": "r²SCAN+rVV10", "program": "dft", "energy_above_hull_meV_per_atom": 16, "magnetic_order": "none"}, "notes_on_the_results": {"notes": ["The numbers that follow are only as calculated, and are too unsure to count as results. The response to a field didn't converge with the k-points of our usual mesh, and no finer one was run.", "Electronic permittivity ε∞, with the ions held: 8.25 along a, 8.31 along b and 9.02 along c, with a mean of 8.53. Well below the gap and above the vibrations, the mean gives a refractive index of 2.920, and the birefringence is 0.131.", "Born charges in e, as means over directions: Ba +2.95 (principal values +2.68, +2.85 and +3.33), Cu1 +0.87 (principal values +0.59, +0.85 and +1.18), Cu2 +0.87 (principal values +0.66, +0.95 and +0.98), Te1 −2.36 (principal values −2.73, −2.30 and −2.05), Te2 −2.33 (principal values −2.63, −2.46 and −1.90).", "Where the gap without exact exchange is narrow or closed, as it is here, HSE06's electronic permittivity can be far off.", "The remaining notes are on the crystal's structure and ground state.", "Learned potentials relaxed some other structures of this formula and put them higher, and DFT didn't calculate them, so one may still be lower.", "The ground state's band edges weren't searched for again with spin–orbit coupling, so its gap with that may be too wide."]}, "run_times": {"this_property": ["HSE06 single point (20 atoms, 16 k-points): 63 s on 16 vCPUs (Intel Xeon).", "HSE06 DFPT permittivity and Born charges with their ground state (20 atoms, 16 k-points): 29 min on 32 vCPUs (Intel Xeon).", "r²SCAN DFPT permittivity and Born charges with their ground state (20 atoms, 16 k-points): 5.5 min on 16 vCPUs (Intel Xeon).", "r²SCAN DFPT permittivity and Born charges with their ground state (20 atoms, 84 k-points, 360-point k-mesh for the density and further k-points of its own for the field's response): 7.4 min on 16 vCPUs (AMD EPYC).", "Together these used 19 vCPU-hours."]}}